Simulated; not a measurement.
{"formula": "Y2IrO6", "space_group": "P2_1/c", "property": "Raman spectrum", "method": {"name": "harmonic modes at Γ, from force constants by displacements in r²SCAN", "program": "The DFT code, with our own scripts for the modes and their symmetries", "known_error": "In our tests on 11 magnets with a gap, ten of them with a U, half of 62 measured Raman lines were met within 1.2%, and nine in ten within 3.8%."}, "notes": ["Only a few kinds of bond are examined in naming a mode's motion, so it may also stretch others.", "Scattering by magnons is left out.", "The values leave out spin–orbit coupling.", "The remaining notes are on the crystal's structure and ground state.", "The magnetic orders were compared without spin–orbit coupling, which is strong on Ir, and can change which is lowest.", "r²SCAN can choose the wrong magnetic order, or give one to a crystal that really has none."], "caution": "The crystal's structure or ground state is in some doubt; see the notes after the results.", "values": {"lines_allowed_by_symmetry": 24, "strongest_line_cm-1": null, "strongest_line_percent_of_area": null, "strongest_line_efficiency_1e-9_per_cm_per_sr": null, "total_efficiency_1e-9_per_cm_per_sr": null, "lines": [{"frequency_cm-1": 105, "symmetry": "Bg", "kinetic_energy_and_motion": "Y 58%, O 42%"}, {"frequency_cm-1": 124, "symmetry": "Ag", "kinetic_energy_and_motion": "Y 70%, O 30%"}, {"frequency_cm-1": 137, "symmetry": "Bg", "kinetic_energy_and_motion": "Y 74%, O 26%"}, {"frequency_cm-1": 146, "symmetry": "Ag", "kinetic_energy_and_motion": "Y 85%"}, {"frequency_cm-1": 161, "symmetry": "Ag", "kinetic_energy_and_motion": "Y 87%"}, {"frequency_cm-1": 189, "symmetry": "Bg", "kinetic_energy_and_motion": "Y 81%, O 19%"}, {"frequency_cm-1": 224, "symmetry": "Ag", "kinetic_energy_and_motion": "O 58%, Y 42%; turns IrO₆ groups"}, {"frequency_cm-1": 249, "symmetry": "Bg", "kinetic_energy_and_motion": "Y 63%, O 37%"}, {"frequency_cm-1": 274, "symmetry": "Bg", "kinetic_energy_and_motion": "O 94%; turns IrO₆ groups"}, {"frequency_cm-1": 279, "symmetry": "Ag", "kinetic_energy_and_motion": "O 94%; turns IrO₆ groups"}, {"frequency_cm-1": 297, "symmetry": "Ag", "kinetic_energy_and_motion": "O 95%; turns IrO₆ groups"}, {"frequency_cm-1": 323, "symmetry": "Bg", "kinetic_energy_and_motion": "O 95%; turns IrO₆ groups"}, {"frequency_cm-1": 379, "symmetry": "Ag", "kinetic_energy_and_motion": "O 99%; bends IrO₆ groups"}, {"frequency_cm-1": 398, "symmetry": "Bg", "kinetic_energy_and_motion": "O 95%; bends IrO₆ groups"}, {"frequency_cm-1": 432, "symmetry": "Ag", "kinetic_energy_and_motion": "O 99%; bends IrO₆ groups"}, {"frequency_cm-1": 440, "symmetry": "Bg", "kinetic_energy_and_motion": "O 96%; bends IrO₆ groups"}, {"frequency_cm-1": 469, "symmetry": "Ag", "kinetic_energy_and_motion": "O 98%; bends IrO₆ groups"}, {"frequency_cm-1": 527, "symmetry": "Bg", "kinetic_energy_and_motion": "O 99%; bends IrO₆ groups"}, {"frequency_cm-1": 571, "symmetry": "Ag", "kinetic_energy_and_motion": "O 100%; stretches Ir–O antisymmetrically"}, {"frequency_cm-1": 597, "symmetry": "Ag", "kinetic_energy_and_motion": "O 100%; stretches Ir–O antisymmetrically"}, {"frequency_cm-1": 611, "symmetry": "Bg", "kinetic_energy_and_motion": "O 99%; stretches Ir–O antisymmetrically"}, {"frequency_cm-1": 617, "symmetry": "Bg", "kinetic_energy_and_motion": "O 100%; stretches Ir–O antisymmetrically"}, {"frequency_cm-1": 694, "symmetry": "Bg", "kinetic_energy_and_motion": "O 100%; stretches Ir–O symmetrically"}, {"frequency_cm-1": 719, "symmetry": "Ag", "kinetic_energy_and_motion": "O 100%; stretches Ir–O symmetrically"}], "optical_modes_by_where_symmetry_allows_them": {"Raman": "12Ag + 12Bg", "infrared": "14Au + 13Bu"}}, "structure": {"cell": {"a": 5.304, "b": 5.824, "c": 8.869, "beta": 121.13}, "sites": [["Y", "4e", 0.2963, 0.0884, 0.7573], ["Ir", "2a", 0, 0, 0], ["O", "4e", 0.0809, 0.0678, 0.2321], ["O", "4e", 0.2326, 0.7229, 0.0841], ["O", "4e", 0.3506, 0.1664, 0.0524]], "relaxed_in": "r²SCAN", "starting_structure": "a calculated one from the Alexandria database"}, "ground_state": {"method": "r²SCAN", "program": "dft", "energy_above_hull_meV_per_atom": 38, "magnetic_order": "antiferromagnetic"}, "notes_on_the_results": {"notes": ["The lines' areas aren't calculated. The DFT code gives a magnet's only in a GGA, and in PBEsol without a U this one has no gap, or almost none.", "A separate calculation of its harmonic spectrum, by frozen waves, found no imaginary mode at its own wavevectors.", "The remaining notes are on the crystal's structure and ground state.", "Without a U, the gap in r²SCAN of a compound with moments on an open d shell can be several times too narrow."]}, "run_times": {"this_property": ["r²SCAN finite-difference Γ-point phonons with their ground state (18 atoms, 168 k-points, spin-polarised): 30 min on 16 vCPUs (AMD EPYC).", "PBEsol single point (18 atoms, 40 k-points, spin-polarised): 17 s on 4 vCPUs (Intel Xeon).", "Together these used 8.0 vCPU-hours."]}}